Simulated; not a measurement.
{"formula": "NaPbLaBr6", "space_group": "P-31c", "property": "refractive index and optical absorption", "method": {"name": "r²SCAN with spin–orbit coupling, by independent particles, with the shift that would give HSE06's gap without the coupling, and without excitons, local fields or phonons", "program": "dft", "known_error": "In our tests it missed 15 measured gaps of compounds of Tl, Pb or Bi by 0.4 eV on average, mostly too low, and eight refractive indices were 4% too high."}, "notes": ["Each transition is smeared by 0.1 eV, which limits how well an onset is placed.", "r²SCAN misplaces the f levels of La, so the transitions from or to them are unreliable.", "In our tests on five halides of Tl or Pb, HSE06's gap with the coupling was 0.4 to 1.0 eV narrower than the measured one.", "The remaining notes are on the crystal's structure and ground state.", "Without spin–orbit coupling, the gap in r²SCAN+rVV10 of a halide of Tl or Pb is typically about 10% too narrow.", "With spin–orbit coupling a gap in r²SCAN+rVV10 is usually too narrow, so it needn't be nearer the real one than the gap without."], "values": {"refractive_index_at_long_wavelengths": 1.96, "electronic_permittivity": 3.83, "refractive_index_at_589_nm": 2.03, "refractive_index_at_589_nm_by_polarisation": {"across c": 2.04, "along c": 2.02}, "birefringence_at_long_wavelengths": 0.024, "birefringence_at_589_nm": 0.025, "abbe_number": 17, "onset_of_direct_absorption_at_1_per_μm_eV": 3.87, "onset_above_band_gap_eV": 0.37, "onset_of_direct_absorption_at_10_per_μm_eV": 4.06, "direct_absorption_at_589_nm_per_μm": 0, "efficiency_of_an_ideal_solar_cell_0.5_μm_thick_by_direct_absorption_percent": 0.1}, "structure": {"cell": {"a": 7.389, "c": 13.092}, "sites": [["Na", "2c", "1/3", "2/3", 0.25], ["Pb", "2b", 0, 0, 0], ["La", "2d", "2/3", "1/3", 0.25], ["Br", "12i", -0.0028, 0.3438, 0.624]], "relaxed_in": "r²SCAN+rVV10", "starting_structure": "a calculated one from the Alexandria database"}, "ground_state": {"method": "r²SCAN+rVV10", "program": "dft", "energy_above_hull_meV_per_atom": 68, "magnetic_order": "none"}, "notes_on_the_results": {"notes": ["Every transition is moved up by 0.68 eV, which without the coupling would make the least direct gap 4.48 eV, as in HSE06. The coupling narrows r²SCAN's least direct gap by 0.64 eV, to 3.16 eV, which the shift makes 3.84 eV. It narrows r²SCAN's band gap by 0.73 eV, and the same change turns the 4.22 eV in HSE06 into 3.49 eV.", "The polarisations' onsets lie close together: their spread, from where one reaches 1 per μm to where all do, is 0.01 eV.", "Up to 11 eV, the mean ε₂, smoothed by 0.1 eV, has peaks of 3.4 at 4.3 eV, 3.9 at 5.2 eV, 4.7 at 6.3 eV and 3.1 at 8.7 eV.", "Without the coupling, by the same functional and shift, absorption would reach 1 per μm at 4.56 eV, which is 0.34 eV above its band gap of 4.22 eV; the spread between polarisations would be 0.15 eV; the index at 589 nm would be 2.00; the Abbe number would be 20.5; a film's efficiency would be 0.0%."]}, "run_times": {"this_property": ["r²SCAN single point, 2 runs (18 atoms): 10 s (18 k-points) and 18 s (75 k-points) on 4 vCPUs (Intel Xeon).", "r²SCAN single point with band energies, 3 runs (18 atoms, 18 k-points): from 11 s (bands at 21 k-points) to 15 s (bands at 25 k-points) on 16 vCPUs (Intel Xeon), summing to 39 s.", "r²SCAN single point with band energies, 2 runs (18 atoms, 18 k-points): 14 s (bands at 6 k-points) and 17 s (bands at 15 k-points) on 4 vCPUs (Intel Xeon).", "HSE06 single point with band energies (18 atoms, 12 k-points, bands at 5 k-points): 28 s on 16 vCPUs (Intel Xeon).", "r²SCAN+SOC single point with band energies (18 atoms, 18 k-points, with a search for the band edges over many further k-points): 23 s on 16 vCPUs (Intel Xeon).", "r²SCAN+SOC single point with independent-particle optics (18 atoms, 48 k-points, 1,296-point k-mesh for the optics, 412 bands): 18 min on 16 vCPUs (Intel Xeon).", "r²SCAN single point with independent-particle optics (18 atoms, 48 k-points, 1,296-point k-mesh for the optics, 206 bands): 2.3 min on 16 vCPUs (Intel Xeon).", "r²SCAN single point with independent-particle optics (18 atoms, 48 k-points, 206 bands, k·p interpolation between the k-points): 2.1 min on 4 vCPUs (Intel Xeon).", "Together these used 5.9 vCPU-hours."]}}